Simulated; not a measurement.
{"formula": "Mn4CuZnN2", "space_group": "Amm2", "property": "magnetocrystalline anisotropy and orbital moments", "method": {"name": "r²SCAN with spin–orbit coupling, in the projected form, by second variation, summed by tetrahedra, without the spins' canting", "program": "dft", "known_error": "On 20 ferromagnetic metals in our tests, given their measured structures and orders, it had the measured easy direction for 16 and the anisotropy constant within a factor of two for 10, but another order can reverse its sign. r²SCAN has no unique form for spins that can tilt. On 60 random magnets with small cells, in the DFT code but with smearing, older PAW data and coarser k-meshes, the spin–orbit part in its multicollinear form, which we trust less, differed from the projected form's by a median of 21%, and had the other sign for 6."}, "notes": ["The remaining notes are on the crystal's structure and ground state.", "r²SCAN can give a metal moments that are too large, or that the real one lacks, and can choose the wrong order.", "r²SCAN's large moments on Mn made several metals' volumes over 5% too large in our tests."], "caution": "Some of these results are doubtful; see the notes after them.", "structure": {"cell": {"a": 13.018, "b": 2.958, "c": 4.808}, "sites": [["Mn", "4c", 0.1577, 0, 0], ["Mn", "4c", 0.336, 0, 0.3287], ["Cu", "2a", 0, 0, 0.3413], ["Zn", "2b", 0.5, 0, 0.9829], ["N", "4c", 0.2477, 0, 0.6617]], "relaxed_in": "r²SCAN", "starting_structure": "a calculated one from the Open Quantum Materials Database"}, "values": {"anisotropy_constant_MJ_per_m3": 0.29, "anisotropy_energy_meV_per_magnetic_atom": 0.042, "easy_axis": "b", "hard_axis": "c", "direction_is_clear_of_the_k_point_error": true, "orbital_moments_μB": {"spins along b": {"Mn1": 0.002}, "spins along a": {"Mn1": 0.002}}}, "ground_state": {"method": "r²SCAN", "program": "dft", "energy_above_hull_meV_per_atom": 71, "magnetic_order": "antiferromagnetic"}, "notes_on_the_results": {"notes": ["In the calculated order, spins are opposed in all of the Mn1–Mn2 pairs at 2.81 Å and in all of the Mn1–Mn1 pairs at 2.82 Å. An element's sites are numbered as they come in the structure. The real crystal's pattern can be another.", "Spin–orbit coupling is added to the collinear state by second variation. In r²SCAN the spin moments within atomic spheres are Mn2 ±3.04, Mn1 ±3.19, Zn ±0.04 μB.", "The easiest direction is b. Spins along a cost 0.042 meV per magnetic atom more, and along c, the hardest, 0.154. The barrier between the first two is K = 0.291 MJ/m³, to within about 0.011 from the k-points and how they are summed.", "In meV per magnetic atom, the energy along a less that along b is made of +0.0248 from spin–orbit coupling in second variation with smearing, +0.0030 from removing the smearing and +0.0143 from the dipolar fields between the atoms (without a sample's shape). Half the change in each element's spin–orbit energy is Mn +0.0118, Cu +0.0209, Zn −0.0071, N −0.0010. That splits what two elements cause together equally between them, and would add up to the first part if second order were exact.", "Orbital moments are means over a site's atoms, projected on orthogonalised (Löwdin) atomic orbitals, in second variation, and positive where parallel to the atom's spin.", "The dipolar part is summed over the spin density of the run without spin–orbit coupling. It leaves out each atom's field on itself, taking an atom to be all the points that lie nearest to it. With touching spheres as the atoms, it would be +0.0137 meV per magnetic atom, in place of +0.0143.", "In its projected form, r²SCAN sees the spin density only along the direction that is being tested, so a tilt of the spins away from that direction has no exchange field. Symmetry lets the spins cant when they lie along some of these directions. The projected form leaves out the energy of that canting, which can exceed the whole anisotropy, and reverse its sign.", "The finest k-mesh has 2,352 points. The directions' energies are summed on it by tetrahedra, which have no smearing but converge more slowly with the k-mesh. The density, the spin and orbital moments and the elements' shares have a Gaussian smearing of 0.1 eV. The PAW data and the cutoff, of 561 eV, are the defaults of the DFT code.", "The anisotropy is for 0 K, and includes the dipolar energy. We haven't tested the orbital moments against measurements. The anisotropy belongs to the distorted crystal, and can be quite different in space group P-6m2, with which the relaxation began.", "The remaining notes are on the crystal's structure and ground state.", "The crystal's relaxation began in space group P-6m2 with 8 atoms in the primitive cell, and didn't keep that symmetry."]}, "run_times": {"this_property": ["r²SCAN single point (16 atoms, 294 k-points, spin-polarised): 48 s on 8 vCPUs (Intel Xeon).", "NumPy and SciPy, dipolar sum over the spin density: 6 s on 8 vCPUs (Intel Xeon).", "r²SCAN single point with force-theorem magnetic anisotropy, continued from the converged state (16 atoms, 294 k-points, 2,352-point k-mesh for the non-self-consistent bands, spin-polarised): 11 min on 8 vCPUs (Intel Xeon).", "Together these used 98 vCPU-minutes."]}}